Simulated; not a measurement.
{"formula": "La6HfO12", "space_group": "R-3", "property": "plasma frequency and Fermi velocity", "method": {"name": "r²SCAN", "program": "The DFT code and BoltzTraP2 26.3.1", "known_error": "In our tests on 28 metals, its plasma frequencies missed the measured ones by 13% in the median and were mostly too high, most of all in the magnets Fe and FeSn, at 1.7 and 2.6 times the measured."}, "notes": ["BoltzTraP2 interpolated the bands from 386 irreducible k-points. The sums over the Fermi surface are at 300 K, without spin–orbit coupling. The plasma frequency is Drude's, unscreened. All electrons are taken to have one mean free path λ, which isn't calculated. Correlations that make electrons heavier are left out.", "These are the figures of the magnetic order that is given, and can change much with that order.", "The remaining notes are on the crystal's structure and ground state.", "Without a U, r²SCAN can turn an insulating oxide or halide with moments into a metal.", "r²SCAN can give a metal moments that are too large, or that the real one lacks, and can choose the wrong order."], "values": {"plasma_frequency_eV": 0.61, "rms_fermi_velocity_1e5_m_per_s": 0.78, "resistivity_times_mean_free_path_1e-16_ohm_m2": 112, "lowest_plasma_frequency_eV": 0.54, "highest_plasma_frequency_eV": 0.73, "resistivity_times_mean_free_path_along_best_axis_1e-16_ohm_m2": 83.3, "resistivity_times_mean_free_path_along_worst_axis_1e-16_ohm_m2": 135, "spin_polarisation_of_current_percent": -100}, "structure": {"cell": {"a": 10.412, "c": 9.898}, "sites": [["La", "18f", 0.0568, 0.2631, 0.657], ["Hf", "3a", 0, 0, 0], ["O", "18f", 0.0427, 0.2278, 0.4029], ["O", "18f", 0.0408, 0.1935, 0.8939]], "relaxed_in": "r²SCAN", "starting_structure": "a calculated one from the Alexandria database"}, "ground_state": {"method": "r²SCAN", "program": "dft", "energy_above_hull_meV_per_atom": 96, "magnetic_order": "ferromagnetic"}, "notes_on_the_results": {"notes": ["The plasma frequency is 0.54 eV in the ab plane and 0.73 along c, with a root mean square of 0.61.", "The resistivity times λ is 135 × 10⁻¹⁶ Ω m² in the ab plane and 83.3 along c, with a harmonic mean of 112.", "The mean plasma frequency is 0.02 eV for the majority spin and 0.61 eV for the minority spin, which add in squares. In these sums the two spins have 0.00 and 0.38 states per eV and atom. With one relaxation time, the current's spin polarisation is 100%, in favour of the minority spin.", "The remaining notes are on the crystal's structure and ground state.", "The ground state's Fermi level lies about 0.2 eV below a gap of about 4.5 eV, with 2 holes between them for every 19 atoms."]}, "run_times": {"this_property": ["r²SCAN single point with band energies, 5 runs (19 atoms, 324 k-points, spin-polarised): from 37 s (bands at 50 k-points) to 2.1 min (bands at 386 k-points) on 16 vCPUs (AMD EPYC), summing to 6.4 min.", "BoltzTraP2, band interpolation and Boltzmann transport, 3 runs (19 atoms): from 4 s (15 bands, 50 irreducible k-points) to 5 s (16 bands, 386 irreducible k-points) on 4 vCPUs (AMD EPYC), summing to 13 s.", "Together these used 1.7 vCPU-hours."]}}